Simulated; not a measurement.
{"formula": "La6AsTe3S2", "space_group": "C2/m", "property": "surface energy and work function", "of": {"face": "(0 1 0)", "termination": "La2TeS, with La2AsTe at 2.18 Å beneath it as cut"}, "method": {"name": "r²SCAN+rVV10 on a slab", "program": "dft", "known_error": "In our r²SCAN tests, work functions were 0.2 eV too low on average and up to 0.7 (37 faces of 16 crystals), and five elements' mean surface energies within 21% of measurement; compounds' are untested."}, "notes": ["The surface stress is rough: in our test on one face of a metal, it went from 0.8 to 1.9 N/m with the mesh and the thickness.", "The cut breaks 7.2 La–S (2.95 Å), 7.2 La–Te (3.26 Å) and 3.6 La–La (4.01 Å) bonds per nm², for the two new faces together.", "The slab is bare and stoichiometric. A learned potential (PET-OMat) chose its cut and starting positions, from which r²SCAN+rVV10 relaxed it. A reconstruction may have been missed, and no other thickness was tried.", "The values leave out spin–orbit coupling."], "structure": {"cell": {"a": 7.523, "b": 13.029, "c": 7.777, "beta": 108.81}, "sites": [["La", "4i", 0.266, 0, 0.7861], ["La", "8j", 0.2405, 0.1683, 0.2155], ["As", "2a", 0, 0, 0], ["Te", "2d", 0, 0.5, 0.5], ["Te", "4h", 0, 0.1651, 0.5], ["S", "4g", 0, 0.3329, 0]], "relaxed_in": "r²SCAN+rVV10", "starting_structure": "a calculated one from the Alexandria database", "slab": {"atoms": 24, "thickness_A": 13.0, "surface_cell": {"a": 7.52, "b": 7.78, "gamma": 108.8}}}, "values": {"surface_energy_J_per_m2": 1.03, "work_function_eV": 2.45, "tensile_surface_stress_averaged_over_directions_N_per_m": 1.0, "outer_atoms_move_out_from_slab_middle_A": {"Te": 0.24, "S": -0.1, "La": -0.2}}, "ground_state": {"method": "r²SCAN+rVV10", "program": "dft", "energy_above_hull_meV_per_atom": 6, "magnetic_order": "none"}, "run_times": {"this_property": ["The learned potential PET-OMat, first guess at the structure, which DFT may not use (12 atoms): 7 s on 4 vCPUs (AMD EPYC).", "The learned potential PET-OMat, screening and relaxations of candidate slabs, 3 runs (at most 112 atoms): from 25 s (1 face) to 4.5 min (17 faces) on 16 vCPUs (AMD EPYC), summing to 5.7 min.", "r²SCAN+rVV10 relaxation in a fixed cell, 3 runs (cell with vacuum): from 42 s (48 atoms, 15 k-points, 5 steps) to 2.1 min (48 atoms, 12 k-points, 5 steps) on 16 vCPUs, summing to 3.9 min.", "r²SCAN+rVV10 single point, 6 runs: from 44 s (48 atoms, 35 k-points, cell with vacuum) to 3.6 min (12 atoms, 630 k-points) on 16 vCPUs, summing to 11 min.", "Together these used 5.6 vCPU-hours.", "These runs were for 3 cuts of its faces together."]}}